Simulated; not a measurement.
{"material": "A free film of monoclinic (P2₁/c) Hf0.5Zr0.5O2 with (001) faces, 6 layers of cations thick, at its crystal's own lattice, with 1 × (H2O taken up) on each face of the cell", "series": ["A free film of monoclinic (P2₁/c) Hf0.5Zr0.5O2 with (001) faces, 6 layers of cations thick, at its crystal's own lattice, with both faces ended alike. What changes is the ending.", "A free film of a compound in the phase monoclinic (P2₁/c) with (001) faces, 6 layers of cations thick, at its crystal's own lattice, with 1 × (H2O taken up) on each face of the cell. What changes is the compound.", "A free film of monoclinic (P2₁/c) Hf0.5Zr0.5O2 with (001) faces, 6 layers of cations thick, at its crystal's own lattice, with n × (H2O taken up) on each face of the cell. What changes is the number n.", "A free film of Hf0.5Zr0.5O2 with faces that come from the fluorite cube's {100}, 6 layers of cations thick, at its crystal's own lattice, with 1 × (H2O taken up) on each face of the cell. What changes is the phase and its face."], "method": "Plane-wave PAW DFT in VASP 6.6.1, with static nuclei and a 600 eV cutoff, on a neutral periodic film of Hf6Zr6O26H4 with 14 Å of vacuum and a dipole correction. It was cut from the crystal's r²SCAN+rVV10 structure (indexed on a cell of 5.109, 5.208 and 5.269 Å at 90.0°, 99.2° and 90.0°), with a face of 5.109 × 5.208 Å at 90.0°. Hf and Zr fill alternate planes, which cross the film. Energies are on a 2×2 k-mesh that is shifted off Γ. Levels are on a 2×2 one with Γ, which can miss a band's edge, and so are HSE06's energies, as differences from r²SCAN+rVV10's. One-shot HSE06 is HSE06's energy and levels on r²SCAN+rVV10's orbitals, without self-consistency. There is no vibrational energy, substrate or electrode. The learned potential PET-MAD, with an electrostatic term of ours, relaxed 906 arrangements of a face on 1 cut of the crystal, with the inside held, and then 48 whole films. With its steps, r²SCAN+rVV10 relaxed 3 structures, and this is the lowest that keeps the phase. The others ended +0.04 and +0.05 eV from it. No larger cell was searched, and no other phase unless the film fell into it. Every atom was free, with no symmetry. The other functionals' values are single points on that structure and on its crystal's. By our own marks, a film keeps its phase if at most a twentieth of its middle layers' bonds break, as few are new, and as vectors they lie within 0.42 Å of the crystal's on average. A bond that moves by over 1.2 Å counts as broken.", "known_errors": ["r²SCAN+rVV10's adsorption energies of water, with no vibrations, against 10 heats measured on oxides' powders: 39% off on average (our mark is 25%), and 10 are too large in size; the changes between them are 59% off (mark 50%), and 26 of 33 go the right way. This missed our marks.", "r²SCAN+rVV10's adsorption energies of water and ammonia, with no vibrations, against 6 from thermal desorption off single faces of TiO2 and MgO: 24% off on average (our mark is 25%), and 5 are too large in size; the changes between them are 40% off (mark 50%), and 6 of 6 go the right way. This met our marks.", "r²SCAN+rVV10's surface energies with water, against 7 measured on powders: 62% off on average (our mark is 25%), and 0 are too large in size; the changes between them are 92% off (mark 50%), and 13 of 17 go the right way. This missed our marks.", "The crystals' ionisation energies in HSE06, one-shot or self-consistent, against 9 from photoemission on oxides and GaN: 7% off on average (our mark is 10%), and 3 are too large in size; the changes between them are 71% off (mark 50%), and 24 of 27 go the right way. This missed our marks.", "A search with twice the effort, from another seed, found a lower form, by over 0.02 J/m², in 3 of 34 films with an ending or moved ions that keep their phase. The largest gain was 0.09 J/m², or 8% of their mean surface energy.", "The records give the forms so found, but a film with no such start may have missed as much.", "With hydrogen on the faces, the levels depend on which of several nearly tied arrangements is lowest. In 33 of our first 94 watered films with several forms, those within 0.1 eV of each other differed by over 0.5 eV in the vacuum's step, and by up to 1.9 eV, or 30% of an ionisation energy.", "In PBEsol, Quantum ESPRESSO's energies for each area differ from VASP's by 1.1% on average, in 82 of our bare films.", "On average over the 306 of our bare Hf0.5Zr0.5O2 films that had both, one-shot HSE06 differs from self-consistent HSE06 by 0.2% in the energy for each area, +0.05 eV (+0.6%) in the ionisation energy and +0.13 eV (+2.4%) in the gap."], "thickness_at_the_crystal's_density_nm": 1.56, "r²SCAN+rVV10_phase": "Of the 42 bonds that its middle has as cut, it has broken 0, and it has made 0 new. As vectors they lie 0.05 Å from the crystal's. The coordination there is 6.7. So it keeps its phase.", "energies": {"about": "The film's energy over that of its crystal and the gases, for the area of its two faces, so it's their mean. The cell takes up 2 H2O, as free molecules at 0 K.", "surface_energy_J_per_m2": {"r²SCAN+rVV10": 0.583, "r²SCAN": 0.438, "PBEsol": 0.399, "LDA": 0.371, "one-shot HSE06": 0.431, "HSE06": 0.427, "spread_as_percent_of_the_main_value": 36}, "the_compound's_usual_phase": "monoclinic (P2₁/c)", "the_film's_energy_over_that_phase's_crystal_and_the_gases_meV_per_cation": {"r²SCAN+rVV10": 161.8, "r²SCAN": 121.6, "PBEsol": 110.6, "LDA": 103.0, "one-shot HSE06": 119.4, "HSE06": 118.3}, "its_own_crystal's_part_of_that_meV_per_cation": {"r²SCAN+rVV10": 0.4, "r²SCAN": 0.3, "PBEsol": 0.1, "LDA": 0.3, "one-shot HSE06": 0.1, "HSE06": 0.1}, "coverage": "3.76 × (H2O taken up) per nm²", "energy_of_the_change_from_the_bare_film_eV": {"for": "each (H2O taken up)", "r²SCAN+rVV10": -2.227, "r²SCAN": -2.045, "PBEsol": -2.026, "LDA": -2.548, "one-shot HSE06": -1.847, "HSE06": -1.849, "methods_agree_on_the_sign": "yes"}}, "r²SCAN+rVV10_stress": {"about": "The film's stress beyond its crystal's, as the mean of its two faces. It's positive where a face would shrink, and x is along the cell's first axis.", "surface_stress_N_per_m": {"xx": 0.32, "yy": 1.49, "xy": 0.66}}, "levels_eV": {"the_top's_vacuum_over_the_bottom's": {"r²SCAN+rVV10": 0.1, "r²SCAN": 0.1, "PBEsol": 0.09, "LDA": 0.09, "HSE06": 0.1}, "about_the_edges": "Against the vacuum beside each face. The film's own edges are its last filled and first empty levels, wherever in the film they lie. The crystal's edges are those of the bulk, placed by the mean potential at the middle layers' cations, so they leave out surface states and confinement.", "the_film's_own_edges": {"r²SCAN+rVV10": {"top": {"ionisation_energy": 7.12, "electron_affinity": 2.73}, "bottom": {"ionisation_energy": 7.02, "electron_affinity": 2.63}, "gap": 4.38}, "one-shot HSE06": {"top": {"ionisation_energy": 7.89, "electron_affinity": 2.28}, "bottom": {"ionisation_energy": 7.79, "electron_affinity": 2.18}, "gap": 5.61}, "HSE06": {"top": {"ionisation_energy": 7.87, "electron_affinity": 2.36}, "bottom": {"ionisation_energy": 7.77, "electron_affinity": 2.26}, "gap": 5.51}}, "the_crystal's_edges": {"r²SCAN+rVV10": {"top": {"ionisation_energy": 7.13, "electron_affinity": 2.81}, "bottom": {"ionisation_energy": 7.03, "electron_affinity": 2.71}, "gap": 4.32}, "one-shot HSE06": {"top": {"ionisation_energy": 7.86, "electron_affinity": 2.35}, "bottom": {"ionisation_energy": 7.76, "electron_affinity": 2.25}, "gap": 5.51}, "HSE06": {"top": {"ionisation_energy": 7.86, "electron_affinity": 2.44}, "bottom": {"ionisation_energy": 7.76, "electron_affinity": 2.35}, "gap": 5.41}}, "change_in_the_crystal's_ionisation_energy_from_the_bare_film_as_the_faces'_mean": {"r²SCAN+rVV10": -0.6, "one-shot HSE06": -0.6, "HSE06": -0.57, "methods_agree_on_the_sign": "yes"}, "a_triplet's_energy_over_this_state_in_r²SCAN+rVV10": "about 4.8. "}, "r²SCAN+rVV10_structure": {"about": "Coordinations are Hoppe's effective ones, with their weighted bond lengths. An anion's charge is Bader's, with its hydrogens'. A face's anions are those down to 1.2 Å under its outer layer of cations.", "space_group_within_0.05_A": "P1", "its_cut_leaves_two_like_faces": true, "the_crystal": {"coordination": 6.7, "bond_A": 2.134, "bader_charge_e": 2.66, "anions": ["4 O on 3 cations at 2.09 Å, -1.31 e", "4 O on 4 cations at 2.20 Å, -1.36 e"]}, "layers_of_cations_from_the_top": {"coordination": [6.2, 6.6, 6.7, 6.7, 6.6, 6.2], "bond_A": [2.117, 2.132, 2.134, 2.134, 2.132, 2.117], "bader_charge_e": [2.64, 2.66, 2.66, 2.66, 2.66, 2.64]}, "spacings_between_them_A": [2.623, 2.615, 2.617, 2.614, 2.623], "their_changes_from_the_crystal's_percent": [0.9, 0.5, 0.6, 0.5, 0.9], "each_face's_anions_and_any_foreign_ones_inside": {"top": ["1 O on 2 cations at 1.99 Å, -1.24 e", "1 O on 3 cations at 2.12 Å, -1.33 e", "2 OH on 2 cations at 2.17 Å, -0.69 e"], "bottom": ["1 O on 2 cations at 1.99 Å, -1.24 e", "1 O on 3 cations at 2.11 Å, -1.32 e", "2 OH on 2 cations at 2.17 Å, -0.68 e"]}, "cell_A": [[5.109, 0.0, 0.0], [0.0, 5.208, 0.0], [0.0, 0.0, 30.7]], "fractional_positions": {"H": "0.5214 0.3858 0.7718; 0.0648 0.0362 0.7499; 0.1228 0.9721 0.2508; 0.6602 0.6249 0.2282", "O": "0.4193 0.2604 0.7564; 0.3174 0.7485 0.7480; 0.9452 0.1515 0.7345; 0.8280 0.6554 0.7012; 0.4659 0.2347 0.6728; 0.3752 0.7492 0.6648; 0.0168 0.3251 0.6463; 0.9106 0.8331 0.6128; 0.5540 0.2588 0.5887; 0.4572 0.7429 0.5809; 0.1019 0.1697 0.5595; 0.9958 0.6645 0.5271; 0.6371 0.2411 0.5038; 0.5407 0.7570 0.4962; 0.1878 0.3307 0.4739; 0.0819 0.8331 0.4414; 0.7206 0.2574 0.4191; 0.6237 0.7413 0.4113; 0.2734 0.1698 0.3881; 0.1670 0.6704 0.3544; 0.8031 0.2479 0.3354; 0.7119 0.7618 0.3271; 0.3583 0.3423 0.2996; 0.2445 0.8565 0.2657; 0.8647 0.2530 0.2524; 0.7648 0.7493 0.2434", "Zr": "0.5817 0.9551 0.7178; 0.6886 0.5354 0.6352; 0.7654 0.9567 0.5497; 0.8503 0.5402 0.4645; 0.9375 0.9566 0.3796; 0.0090 0.5321 0.2906", "Hf": "0.1765 0.4659 0.7089; 0.2484 0.0417 0.6206; 0.3341 0.4582 0.5358; 0.4195 0.0426 0.4506; 0.4972 0.4633 0.3651; 0.6023 0.0428 0.2832"}}, "run_times": ["a search of the faces with the learned potential PET-MAD, 5 runs (36 to 42 atoms): 190 to 364 s each on 16 vCPUs (AMD EPYC, Intel Xeon).", "relaxations with the learned potential PET-MAD, 2 runs (36 to 42 atoms): 29 to 45 s each on 8 vCPUs (AMD EPYC, Intel Xeon).", "a film's PBEsol single point in Quantum ESPRESSO (36 atoms): 506 s on 16 vCPUs (AMD EPYC).", "a crystal's PBEsol single point in Quantum ESPRESSO (12 atoms): 38 s on 8 vCPUs (AMD EPYC)."]}